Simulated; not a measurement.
{"formula": "Ag", "space_group": "Fm-3m", "property": "relaxed structure and ground state", "method": {"name": "PBE", "program": "dft", "in_general": "The crystal is relaxed with density functional theory in a plane-wave PAW code, using PBE, a GGA functional, with spin. DFT starts from a learned potential's guess (PET-MAD or PET-OMat) where that lies near the starting structure, and from the starting structure too where the guess goes far. A few collinear magnetic orders are tried wherever a moment survives, and the relaxation keeps the starting symmetry unless such an order lowers it. All this is at 0 K, for perfectly ordered crystals, without zero-point energy, spin–orbit coupling, a Hubbard U or long-range dispersion forces."}, "values": {"volume_Å3_per_atom": 17.85, "density_g_per_cm3": 10.03, "formation_energy_eV_per_atom": 0.0, "band_gap_eV": 0.0, "magnetic_order": "none"}, "structure": {"cell": {"a": 4.149}, "sites": [["Ag", "4a", 0, 0, 0]], "relaxed_in": "PBE", "starting_structure": "a measured one from the Crystallography Open Database", "before_relaxation": {"space_group": "Fm-3m", "cell": {"a": 4.086}, "sites": [["Ag", "4a", 0, 0, 0]]}}, "measured": ["Measured at 293 K: a = 4.086 Å (Suh et al., Journal of Materials Science, 1988; COD 9013045). The relaxed volume is 4.7% larger."], "notes_on_the_results": {"notes": ["Relaxed Ag: space group Fm-3m, 1 atom in the primitive cell, 17.85 Å³ per atom, 10.03 g/cm³", "Neighbours: Ag has 12 Ag at 2.93 Å [cuboctahedron].", "Formation energy: 0.000 eV per atom, from fcc Ag (space group Fm-3m).", "Magnetism: no moments. No lower state came from starting with parallel spins.", "Band gap (PBE): none, so it is a metal. The density of states at the Fermi level, averaged over about 0.1 eV, is 0.28 per eV per atom."]}, "run_times": {"this_calculation": ["PBE single point, 3 runs (1 atom): from 1 s (8×8×8 k-mesh, spin-polarised) to 2 s (14×14×14 k-mesh, spin-polarised, light settings) on 4 vCPUs (AMD EPYC), summing to 4 s.", "PBE relaxation, 2 runs (1 atom): 3 s (17×17×17 k-mesh, 5 steps) and 5 s (23×23×23 k-mesh, 4 steps) on 4 vCPUs (AMD EPYC).", "PBE single point with band energies (1 atom, 13×13×13 k-mesh, bands at 332 k-points): 1 s on 4 vCPUs (AMD EPYC).", "Together these used 52 vCPU-seconds."]}}